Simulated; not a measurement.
{"formula": "Ag2NiCr3Se8", "space_group": "R-3m", "property": "surface energy and work function", "of": {"face": "(0 0 0 1)", "terminations": ["Ni, with Ag at 0.75 Å beneath it as cut", "Ag, with 3 Se at 0.83 Å beneath it as cut"]}, "method": {"name": "r²SCAN on a slab", "program": "dft", "known_error": "In our r²SCAN tests on four faces of Fe and Ni, work functions were 0.25 to 1.0 eV too low, and Fe's mean surface energy matched measurement; other magnets' are untested."}, "notes": ["The surface stress is rough: in our test on one face of a metal, it went from 0.8 to 1.9 N/m with the mesh and the thickness.", "The moments are sizes, for each element's outermost atoms, however deep those lie. Each is within a sphere whose radius is about 0.4 of its atom's shortest bond, so a change in that bond at the face changes the value by that alone.", "The cut breaks 6.2 Ni–Se (2.46 Å) and 4.2 Ag–Se (2.54 Å) bonds per nm², for the two new faces together.", "The slab's two sides differ, so its energy and stress are their means, and any pair of numbers is in the order of the terminations.", "The slab is bare and stoichiometric. A learned potential (PET-OMat) chose its cut and starting positions, from which r²SCAN relaxed it, with its middle held. A reconstruction may have been missed, and no other thickness was tried.", "The remaining notes are on the crystal's structure and ground state.", "Without a U, r²SCAN can turn an insulating sulfide or selenide with moments into a metal, as r²SCAN did GaV₄S₈ in our tests, though most such metals had no gap in HSE06 either.", "r²SCAN can give a metal moments that are too large, or that the real one lacks, and can choose the wrong order."], "caution": "Some of these results are doubtful; see the notes after them.", "structure": {"cell": {"a": 7.458, "c": 18.546}, "sites": [["Ag", "6c", 0, 0, 0.3737], ["Ni", "3a", 0, 0, 0], ["Cr", "9d", 0.5, 0, 0.5], ["Se", "6c", 0, 0, 0.2365], ["Se", "18h", 0.1456, 0.8544, 0.0853]], "relaxed_in": "r²SCAN", "starting_structure": "a calculated one, made by putting other elements into a structure from the Materials Project or the Crystallography Open Database and relaxing it with the learned potential PET-OMat", "slab": {"atoms": 28, "thickness_A": 12.4, "surface_cell": {"a": 7.46, "b": 7.46, "gamma": 120.0}}}, "values": {"mean_surface_energy_J_per_m2": 0.58, "work_function_eV": [4.59, 6.16], "mean_tensile_surface_stress_averaged_over_directions_N_per_m": 0.1, "outer_atoms_move_out_from_slab_middle_A": [{"Ni": -1.65}, {"Ag": -1.8}], "moment_within_spheres_of_topmost_atoms_μB": [{"Ni": 0.88, "Cr": 2.78}, {"Ni": 0.25, "Cr": 2.81}], "their_moment_within_spheres_in_the_crystal_μB": [{"Ni": 0.42, "Cr": 2.86}, {"Ni": 0.42, "Cr": 2.86}]}, "ground_state": {"method": "r²SCAN", "program": "dft", "energy_above_hull_meV_per_atom": 15, "magnetic_order": "ferromagnetic", "kind_of_order_is_decided_in_this_method": false}, "notes_on_the_results": {"notes": ["Relaxing forms new Ni–Cr bonds of 2.65 Å.", "It moves Ag atoms by up to 1.8 Å, so the values are of a face that has rearranged, and may no longer end as it was cut.", "The slab was started in the crystal's magnetic order, and no other was tried, but the spins of some Ni atoms near a face turned over.", "Another cut of this face gives 0.62 J/m².", "The remaining notes are on the crystal's structure and ground state.", "The magnetic order is undecided, since the lowest states are too close to rank with confidence."]}, "run_times": {"this_property": ["The learned potential PET-OMat, first guess at the structure, which DFT may not use (14 atoms): 12 s on 4 vCPUs (AMD EPYC).", "The learned potential PET-OMat, screening and relaxations of candidate slabs, 3 runs (at most 96 atoms): from 99 s (1 face) to 5.5 min (13 faces) on 16 vCPUs, summing to 9.2 min.", "r²SCAN relaxation in a fixed cell, 7 runs (spin-polarised, cell with vacuum): from 63 s (28 atoms, 25 k-points, 5 steps) to 10 min (56 atoms, 15 k-points, 10 steps) on 16 vCPUs (AMD EPYC), summing to 29 min.", "r²SCAN single point, 12 runs (spin-polarised): from 73 s (14 atoms, 704 k-points) to 10 min (56 atoms, 40 k-points, cell with vacuum) on 16 vCPUs, summing to 46 min.", "Together these used 22 vCPU-hours.", "These runs were for 7 cuts of its faces together."]}}